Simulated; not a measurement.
{"formula": "Bi2CoO6", "space_group": "P4_2/mnm", "property": "band gap", "method": {"name": "HSE06, without phonons or spin–orbit coupling", "program": "dft", "known_error": "In our tests HSE06 left no gap in two magnets that are measured to have one of about 1 eV or more."}, "notes": ["The calculation keeps the crystal's symmetry, so it could miss a gap that needs orbitals or charges to order, or atoms to pair.", "The remaining notes are on the crystal's structure and ground state.", "r²SCAN+U can choose the wrong magnetic order, or give one to a crystal that really has none."], "caution": "The crystal's structure or ground state is in some doubt; see the notes after the results.", "values": {"band_gap_eV": 0.0, "sizes_of_the_largest_moments_within_atomic_spheres_μB": {"Co": 2.63}}, "structure": {"cell": {"a": 4.829, "c": 9.834}, "sites": [["Bi", "4e", 0, 0, 0.3333], ["Co", "2a", 0, 0, 0], ["O", "4f", 0.3002, 0.3002, 0], ["O", "8j", 0.3093, 0.3093, 0.3358]], "relaxed_in": "r²SCAN+U (U = 2.3 eV on Co)", "starting_structure": "a calculated one from the Alexandria database"}, "ground_state": {"method": "r²SCAN+U", "program": "dft", "energy_above_hull_meV_per_atom": 44, "band_gap_eV": 0.0, "band_gap_with_spin_orbit_eV": 0.0, "magnetic_order": "antiferromagnetic"}, "notes_on_the_results": {"notes": ["The bands touch, cross or nearly do, so any gap is under 0.05 eV.", "The band edges aren't followed once the gap has closed, so how far the bands overlap or have crossed is unknown.", "The remaining notes are on the crystal's structure and ground state.", "The crystal comes out as a metal with its U, which suits insulators: a U favours moments, and an order of charges or orbitals that would open a gap can be missed."]}, "run_times": {"this_property": ["HSE06 single point with band energies, 2 runs (36 atoms, 32 k-points, bands at 9 k-points, spin-polarised): 3.5 to 7.8 min each on 32 vCPUs (Intel Xeon).", "PBEsol+U single point, 2 runs (36 atoms, 12 k-points, spin-polarised): 39 to 42 s each on 4 vCPUs (Intel Xeon).", "PBEsol+U search for the lowest filling of the orbitals (36 atoms, 12 k-points, spin-polarised, light settings): 3.6 min on 4 vCPUs (Intel Xeon).", "Together these used 6.4 vCPU-hours."]}}